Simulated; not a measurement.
{"formula": "HfTe2", "space_group": "P-3m1", "property": "sound speeds, the Debye temperature, and rough estimates of the thermal conductivity", "method": {"name": "Christoffel's equation for sound, starting from the crystal as relaxed in vdW-DF-cx", "program": "VASP 6.6.1", "run_in": "vdW-DF-cx", "by_quantity": ["Debye temperature, longitudinal speed of sound, transverse speed of sound: vdW-DF-cx, from the elastic constants"], "in_general": "The elastic constants, from strained cells in the ground state's own method, give the speeds and the Debye temperature. Cahill's model gives the conductivity of a glass, and Slack's formula a rough one for the crystal, with no scattering calculated and the anharmonicity guessed from Poisson's ratio. In our test on 51 measured crystals, with r²SCAN's elastic constants, Slack's was typically off by a factor of 2.6, either way. The ground state's own program gives the stresses. Our own scripts fit the elastic constants to them, and apply the published formulas."}, "values": {"longitudinal_sound_speed_of_a_polycrystal_in_km/s": 2.76, "shear_sound_speed_of_a_polycrystal_in_km/s": 1.7, "Debye_mean_of_the_sound_speeds_in_km/s": 1.84, "highest_sound_speed_in_any_direction_in_km/s": 3.14, "lowest_sound_speed_in_any_direction_in_km/s": 1.43, "acoustic_impedance_of_a_polycrystal_in_MRayl": 22.9, "Debye_temperature_from_the_elastic_constants_in_K": 179, "least_lattice_thermal_conductivity_at_300_K_by_Cahill's_model_in_W/(m_K)": 0.36, "lattice_thermal_conductivity_at_300_K_by_Slack's_formula_in_W/(m_K)": null}, "structure": {"cell": {"a": 3.891, "c": 6.61}, "sites": [["Hf", "1a", 0, 0, 0], ["Te", "2d", "1/3", "2/3", 0.2702]], "relaxed_in": "vdW-DF-cx", "starting_structure": "a calculated one from the Materials Project"}, "notes_on_the_results": {"notes": ["Sound, from the elastic constants by VASP's vdW-DF-cx: in a polycrystal 2.76 km/s lengthwise and 1.70 in shear, from a bulk modulus of 31.3 GPa, a shear modulus of 23.9 GPa and a density of 8.31 g/cm³. Its acoustic impedance is 22.9 MRayl.", "The three waves' speeds in km/s are 3.07, 2.06 and 1.43 along a; 2.39, 1.57 and 1.57 along c. Over all directions they range from 1.43 to 3.14.", "Debye temperature: 179 K, from a mean speed of 1.84 km/s, which is over the single crystal's directions and weights the slowest waves most.", "Cahill's model gives 0.36 W/(m K) at 300 K for the conductivity that its lattice would have as a glass, which is roughly the least that it could have.", "In vdW-DF-cx it is a metal, whose electrons carry and scatter heat, so Slack's estimate is left out."]}, "run_times": {"this_calculation": ["The learned potential PET-OMat, finite-difference Hessian to precondition DFT's relaxation, 4 runs (3 atoms): 9 to 10 s each on 4 vCPUs (AMD EPYC), summing to 37 s.", "VASP, vdW-DF-cx relaxation in a fixed cell for the elastic constants, 4 runs (3 atoms, 3,971 k-points, 3 steps): 7.2 to 11 min each on 16 vCPUs, summing to 34 min.", "Together these used 9.1 vCPU-hours."]}}